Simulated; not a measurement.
{"material": "amorphous Zr₀.₈La₀.₂O₁.₃₈N₀.₃₅ on GaN", "family": "amorphous insulators on GaN and silicon carbide", "design": {"channel": "GaN", "host": "Zr", "guest": "La", "share": 0.2, "nitrogen": 0.2}, "what": "one periodic stack of amorphous Zr₀.₈La₀.₂O₁.₃₈N₀.₃₅ and GaN(0001), with two interfaces", "formula": "Ga120La8Zr32H18N136O61", "method": "Quenched from the melt with the learned potential PET-MAD, and partly relaxed in r²SCAN with the channel's inner planes held. The barriers use this stack's line-up, HSE06 edges for the channel, and dielectric-dependent PBE0 edges for the vibrating glass. The channel is two mirrored halves, whose backs are capped with hydrogen and face each other across a gap.", "check_against_measurements": {"summary": "Barriers for holes were compared with 18 photoemission values from three groups, mostly of simple oxides on GaN. A change of insulator within one group's values was 0.63 eV off, against 1.03 eV for predicting no change, but among the metal oxides alone it was hardly better than predicting no change. Barriers for electrons failed the same check (1.6 eV off, no better than no change), and oxynitrides, the interface's own dipole and the other properties are unchecked.", "properties": {"barrier for holes": {"bar": "missed, with an error in a change of 0.63 eV, where 0.5 was allowed and predicting no change gives 1.03", "least_change_taken_as_resolved": "0.65 eV"}}, "failed": {"barrier for electrons": "an error in a change of 1.63 eV, against a bar of 0.50 and 1.60 for predicting no change"}}, "known_limit": "Against 12 measured cases on GaN and SiC, ten of this method's conduction edges were within about 0.8 eV, as often high as low. MgO's was about 3 eV too low, and that of an oxide of Al and Ti 1.5 eV too high. So a change in the barrier for electrons between insulators was no better than predicting none.", "caveats": ["By our own rule, a cell is partly crystallised if its cations' strongest Bragg peak is over half a perfect crystal's. Glassy ones have 0.15 to 0.4 of it, and some lie between.", "The hybrid's gaps of these glasses can miss those of real films by about 2 eV either way. Silica's is 9.9 eV against a measured 8.9 (Afanas'ev and Stesmans, 2000), and MgO's barriers on GaN are 2.3 eV for holes and 0.1 for electrons, against a measured 1.2 and 2.8 (Supardan and colleagues, 2019)."], "against_photoemission": "This very pair wasn't compared. In the check's ZrO₂ on GaN, the insulator's conduction edge over the channel's valence edge is 0.32 eV below one group's measured value, and the barrier for holes is 0.75 eV above one group's measured value. Nitrogen moves the valence edge, and this design may miss by another amount.", "quench_ps": 13.8, "partly_crystallised": false, "strongest_bragg_peak_of_the_cations": 0.288, "barriers_ev": {"electrons": 1.235, "holes": -0.254}, "r2scan_gap_at_one_k_point_ev": 1.75, "largest_force_left_ev_angstrom": 0.087, "structure_from_learned_potential": {"lattice_angstrom": [[9.567, 5.524, 0.0], [-9.567, 5.524, 0.0], [0.0, 0.0, 45.958]], "sites_fractional": [["Ga", 0.9979, 0.4954, 0.6085], ["Ga", 0.1674, 0.8338, 0.6089], ["Ga", 0.0012, 0.9997, 0.6081], ["Ga", 0.1641, 0.3302, 0.6095], ["Ga", 0.3319, 0.6647, 0.6006], ["Ga", 0.3361, 0.1705, 0.6114], ["Ga", 0.5003, 0.4978, 0.6135], ["Ga", 0.6537, 0.8283, 0.6114], ["Ga", 0.5023, 0.0071, 0.6093], ["Ga", 0.668, 0.3382, 0.6118], ["Ga", 0.8303, 0.6687, 0.6102], ["Ga", 0.8356, 0.1657, 0.6138], ["N", 0.1636, 0.6632, 0.5951], ["N", 0.3335, 0.0028, 0.5959], ["N", 0.1688, 0.168, 0.5959], ["N", 0.3345, 0.4979, 0.5969], ["N", 0.4954, 0.8364, 0.5951], ["N", 0.5012, 0.336, 0.5966], ["N", 0.6615, 0.665, 0.5974], ["N", 0.8276, 0.9958, 0.598], ["N", 0.6731, 0.1723, 0.5976], ["N", 0.8342, 0.5027, 0.5968], ["N", 0.9984, 0.8306, 0.5954], ["N", 0.9986, 0.3302, 0.5962], ["Ga", 0.1642, 0.6664, 0.5522], ["Ga", 0.3337, 0.0012, 0.5538], ["Ga", 0.1676, 0.1665, 0.5537], ["Ga", 0.3342, 0.497, 0.5531], ["Ga", 0.5021, 0.8363, 0.5524], ["Ga", 0.5003, 0.3335, 0.5544], ["Ga", 0.6656, 0.666, 0.5546], ["Ga", 0.8323, 0.0, 0.5548], ["Ga", 0.6689, 0.1686, 0.5547], ["Ga", 0.8323, 0.5, 0.5541], ["Ga", 0.9992, 0.8325, 0.5534], ["Ga", 0.9991, 0.3319, 0.5539], ["N", 0.0, 0.5, 0.5401], ["N", 0.1667, 0.8333, 0.5401], ["N", 0.0, 0.0, 0.5401], ["N", 0.1667, 0.3333, 0.5401], ["N", 0.3333, 0.6667, 0.5401], ["N", 0.3333, 0.1667, 0.5401], ["N", 0.5, 0.5, 0.5401], ["N", 0.6667, 0.8333, 0.5401], ["N", 0.5, 0.0, 0.5401], ["N", 0.6667, 0.3333, 0.5401], ["N", 0.8333, 0.6667, 0.5401], ["N", 0.8333, 0.1667, 0.5401], ["Ga", 0.0, 0.5, 0.4975], ["Ga", 0.1667, 0.8333, 0.4975], ["Ga", 0.0, 0.0, 0.4975], ["Ga", 0.1667, 0.3333, 0.4975], ["Ga", 0.3333, 0.6667, 0.4975], ["Ga", 0.3333, 0.1667, 0.4975], ["Ga", 0.5, 0.5, 0.4975], ["Ga", 0.6667, 0.8333, 0.4975], ["Ga", 0.5, 0.0, 0.4975], ["Ga", 0.6667, 0.3333, 0.4975], ["Ga", 0.8333, 0.6667, 0.4975], ["Ga", 0.8333, 0.1667, 0.4975], ["N", 0.1667, 0.6667, 0.4836], ["N", 0.3333, 1.0, 0.4836], ["N", 0.1667, 0.1667, 0.4836], ["N", 0.3333, 0.5, 0.4836], ["N", 0.5, 0.8333, 0.4836], ["N", 0.5, 0.3333, 0.4836], ["N", 0.6667, 0.6667, 0.4836], ["N", 0.8333, 1.0, 0.4836], ["N", 0.6667, 0.1667, 0.4836], ["N", 0.8333, 0.5, 0.4836], ["N", 0.0, 0.8333, 0.4836], ["N", 1.0, 0.3333, 0.4836], ["Ga", 0.1667, 0.6667, 0.441], ["Ga", 0.3333, 1.0, 0.441], ["Ga", 0.1667, 0.1667, 0.441], ["Ga", 0.3333, 0.5, 0.441], ["Ga", 0.5, 0.8333, 0.441], ["Ga", 0.5, 0.3333, 0.441], ["Ga", 0.6667, 0.6667, 0.441], ["Ga", 0.8333, 1.0, 0.441], ["Ga", 0.6667, 0.1667, 0.441], ["Ga", 0.8333, 0.5, 0.441], ["Ga", 0.0, 0.8333, 0.441], ["Ga", 1.0, 0.3333, 0.441], ["N", 0.0, 0.5, 0.427], ["N", 0.1667, 0.8333, 0.427], ["N", 0.0, 0.0, 0.427], ["N", 0.1667, 0.3333, 0.427], ["N", 0.3333, 0.6667, 0.427], ["N", 0.3333, 0.1667, 0.427], ["N", 0.5, 0.5, 0.427], ["N", 0.6667, 0.8333, 0.427], ["N", 0.5, 0.0, 0.427], ["N", 0.6667, 0.3333, 0.427], ["N", 0.8333, 0.6667, 0.427], ["N", 0.8333, 0.1667, 0.427], ["Ga", 0.0, 0.5, 0.3845], ["Ga", 0.1667, 0.8333, 0.3845], ["Ga", 0.0, 0.0, 0.3845], ["Ga", 0.1667, 0.3333, 0.3845], ["Ga", 0.3333, 0.6667, 0.3845], ["Ga", 0.3333, 0.1667, 0.3845], ["Ga", 0.5, 0.5, 0.3845], ["Ga", 0.6667, 0.8333, 0.3845], ["Ga", 0.5, 0.0, 0.3845], ["Ga", 0.6667, 0.3333, 0.3845], ["Ga", 0.8333, 0.6667, 0.3845], ["Ga", 0.8333, 0.1667, 0.3845], ["N", 0.1667, 0.6667, 0.3705], ["N", 0.3333, 1.0, 0.3705], ["N", 0.1667, 0.1667, 0.3705], ["N", 0.3333, 0.5, 0.3705], ["N", 0.5, 0.8333, 0.3705], ["N", 0.5, 0.3333, 0.3705], ["N", 0.6667, 0.6667, 0.3705], ["N", 0.8333, 1.0, 0.3705], ["N", 0.6667, 0.1667, 0.3705], ["N", 0.8333, 0.5, 0.3705], ["N", 0.0, 0.8333, 0.3705], ["N", 1.0, 0.3333, 0.3705], ["H", 0.3333, 1.0, 0.3483], ["H", 0.1667, 0.1667, 0.3483], ["H", 0.3333, 0.5, 0.3483], ["H", 0.5, 0.8333, 0.3483], ["H", 0.6667, 0.6667, 0.3483], ["H", 0.6667, 0.1667, 0.3483], ["H", 0.8333, 0.5, 0.3483], ["H", 0.0, 0.8333, 0.3483], ["H", 1.0, 0.3333, 0.3483], ["Ga", 0.9994, 0.4965, 0.9984], ["Ga", 0.17, 0.8359, 0.0093], ["Ga", 0.0113, 0.0055, 0.0034], ["Ga", 0.1695, 0.334, 0.0002], ["Ga", 0.3383, 0.67, 0.9983], ["Ga", 0.3418, 0.1751, 0.002], ["Ga", 0.5, 0.4994, 0.9998], ["Ga", 0.6774, 0.8324, 0.0011], ["Ga", 0.5038, 0.0059, 0.9996], ["Ga", 0.6719, 0.3362, 0.9967], ["Ga", 0.8405, 0.6681, 0.0001], ["Ga", 0.8327, 0.1624, 0.9981], ["N", 0.1694, 0.6664, 0.0129], ["N", 0.3371, 0.0035, 0.0148], ["N", 0.1746, 0.1727, 0.0156], ["N", 0.3345, 0.5039, 0.0137], ["N", 0.5066, 0.8366, 0.0119], ["N", 0.5087, 0.3389, 0.0144], ["N", 0.6708, 0.6638, 0.014], ["N", 0.8404, 0.0014, 0.0143], ["N", 0.6697, 0.1691, 0.0134], ["N", 0.8375, 0.5007, 0.0133], ["N", 0.0026, 0.8341, 0.0161], ["N", 0.0006, 0.3315, 0.0128], ["Ga", 0.1667, 0.6635, 0.057], ["Ga", 0.3363, 0.0028, 0.0579], ["Ga", 0.1682, 0.1684, 0.0575], ["Ga", 0.3337, 0.5002, 0.0562], ["Ga", 0.5008, 0.8338, 0.0558], ["Ga", 0.5028, 0.3353, 0.0564], ["Ga", 0.6668, 0.6657, 0.0565], ["Ga", 0.8337, 0.001, 0.0567], ["Ga", 0.6679, 0.1682, 0.0557], ["Ga", 0.8331, 0.4991, 0.0558], ["Ga", 0.9978, 0.8327, 0.0584], ["Ga", 0.9996, 0.3324, 0.0558], ["N", 0.0, 0.5, 0.0704], ["N", 0.1667, 0.8333, 0.0704], ["N", 0.0, 0.0, 0.0704], ["N", 0.1667, 0.3333, 0.0704], ["N", 0.3333, 0.6667, 0.0704], ["N", 0.3333, 0.1667, 0.0704], ["N", 0.5, 0.5, 0.0704], ["N", 0.6667, 0.8333, 0.0704], ["N", 0.5, 0.0, 0.0704], ["N", 0.6667, 0.3333, 0.0704], ["N", 0.8333, 0.6667, 0.0704], ["N", 0.8333, 0.1667, 0.0704], ["Ga", 0.0, 0.5, 0.113], ["Ga", 0.1667, 0.8333, 0.113], ["Ga", 0.0, 0.0, 0.113], ["Ga", 0.1667, 0.3333, 0.113], ["Ga", 0.3333, 0.6667, 0.113], ["Ga", 0.3333, 0.1667, 0.113], ["Ga", 0.5, 0.5, 0.113], ["Ga", 0.6667, 0.8333, 0.113], ["Ga", 0.5, 0.0, 0.113], ["Ga", 0.6667, 0.3333, 0.113], ["Ga", 0.8333, 0.6667, 0.113], ["Ga", 0.8333, 0.1667, 0.113], ["N", 0.1667, 0.6667, 0.127], ["N", 0.3333, 1.0, 0.127], ["N", 0.1667, 0.1667, 0.127], ["N", 0.3333, 0.5, 0.127], ["N", 0.5, 0.8333, 0.127], ["N", 0.5, 0.3333, 0.127], ["N", 0.6667, 0.6667, 0.127], ["N", 0.8333, 1.0, 0.127], ["N", 0.6667, 0.1667, 0.127], ["N", 0.8333, 0.5, 0.127], ["N", 0.0, 0.8333, 0.127], ["N", 1.0, 0.3333, 0.127], ["Ga", 0.1667, 0.6667, 0.1695], ["Ga", 0.3333, 1.0, 0.1695], ["Ga", 0.1667, 0.1667, 0.1695], ["Ga", 0.3333, 0.5, 0.1695], ["Ga", 0.5, 0.8333, 0.1695], ["Ga", 0.5, 0.3333, 0.1695], ["Ga", 0.6667, 0.6667, 0.1695], ["Ga", 0.8333, 1.0, 0.1695], ["Ga", 0.6667, 0.1667, 0.1695], ["Ga", 0.8333, 0.5, 0.1695], ["Ga", 0.0, 0.8333, 0.1695], ["Ga", 1.0, 0.3333, 0.1695], ["N", 0.0, 0.5, 0.1835], ["N", 0.1667, 0.8333, 0.1835], ["N", 0.0, 0.0, 0.1835], ["N", 0.1667, 0.3333, 0.1835], ["N", 0.3333, 0.6667, 0.1835], ["N", 0.3333, 0.1667, 0.1835], ["N", 0.5, 0.5, 0.1835], ["N", 0.6667, 0.8333, 0.1835], ["N", 0.5, 0.0, 0.1835], ["N", 0.6667, 0.3333, 0.1835], ["N", 0.8333, 0.6667, 0.1835], ["N", 0.8333, 0.1667, 0.1835], ["Ga", 0.0, 0.5, 0.226], ["Ga", 0.1667, 0.8333, 0.226], ["Ga", 0.0, 0.0, 0.226], ["Ga", 0.1667, 0.3333, 0.226], ["Ga", 0.3333, 0.6667, 0.226], ["Ga", 0.3333, 0.1667, 0.226], ["Ga", 0.5, 0.5, 0.226], ["Ga", 0.6667, 0.8333, 0.226], ["Ga", 0.5, 0.0, 0.226], ["Ga", 0.6667, 0.3333, 0.226], ["Ga", 0.8333, 0.6667, 0.226], ["Ga", 0.8333, 0.1667, 0.226], ["N", 0.1667, 0.6667, 0.24], ["N", 0.3333, 1.0, 0.24], ["N", 0.1667, 0.1667, 0.24], ["N", 0.3333, 0.5, 0.24], ["N", 0.5, 0.8333, 0.24], ["N", 0.5, 0.3333, 0.24], ["N", 0.6667, 0.6667, 0.24], ["N", 0.8333, 1.0, 0.24], ["N", 0.6667, 0.1667, 0.24], ["N", 0.8333, 0.5, 0.24], ["N", 0.0, 0.8333, 0.24], ["N", 1.0, 0.3333, 0.24], ["H", 0.3333, 1.0, 0.2622], ["H", 0.1667, 0.1667, 0.2622], ["H", 0.3333, 0.5, 0.2622], ["H", 0.5, 0.8333, 0.2622], ["H", 0.6667, 0.6667, 0.2622], ["H", 0.6667, 0.1667, 0.2622], ["H", 0.8333, 0.5, 0.2622], ["H", 0.0, 0.8333, 0.2622], ["H", 1.0, 0.3333, 0.2622], ["O", 0.8156, 0.1382, 0.9586], ["Zr", 0.3034, 0.3388, 0.6798], ["Zr", 0.8383, 0.5144, 0.7948], ["Zr", 0.5966, 0.7387, 0.8705], ["Zr", 0.9905, 0.6519, 0.6704], ["O", 0.246, 0.2422, 0.7508], ["O", 0.2927, 0.3347, 0.908], ["O", 0.0556, 0.9921, 0.7709], ["O", 0.9414, 0.4351, 0.8172], ["O", 0.2032, 0.7538, 0.8139], ["O", 0.1678, 0.3415, 0.6499], ["Zr", 0.7686, 0.3551, 0.7289], ["O", 0.5023, 0.7048, 0.8269], ["O", 0.936, 0.6844, 0.8222], ["Zr", 0.4188, 0.9525, 0.7411], ["La", 0.082, 0.6856, 0.9278], ["Zr", 0.9344, 0.2627, 0.8207], ["N", 0.038, 0.8528, 0.7047], ["O", 0.5626, 0.5921, 0.7573], ["Zr", 0.1909, 0.1802, 0.7933], ["O", 0.1877, 0.1491, 0.6989], ["O", 0.9752, 0.8926, 0.8558], ["O", 0.4927, 0.6319, 0.908], ["O", 0.3589, 0.1916, 0.9623], ["N", 0.9541, 0.4905, 0.7569], ["Zr", 0.6541, 0.5083, 0.6841], ["O", 0.0011, 0.4902, 0.6497], ["O", 0.9476, 0.2314, 0.8658], ["O", 0.5598, 0.3425, 0.9024], ["O", 0.6788, 0.4177, 0.8245], ["N", 0.1491, 0.3118, 0.8191], ["Zr", 0.7549, 0.7639, 0.7483], ["O", 0.6983, 0.6916, 0.7057], ["Zr", 0.0133, 0.3472, 0.6774], ["O", 0.6336, 0.1143, 0.9067], ["N", 0.3544, 0.993, 0.6995], ["O", 0.3987, 0.1327, 0.7541], ["O", 0.2517, 0.5461, 0.8475], ["O", 0.6053, 0.8102, 0.6499], ["O", 0.4467, 0.94, 0.8371], ["Zr", 0.9196, 0.6907, 0.8674], ["O", 0.4799, 0.0073, 0.9594], ["Zr", 0.5045, 0.1694, 0.6738], ["La", 0.8872, 0.3077, 0.9261], ["Zr", 0.39, 0.5883, 0.7327], ["N", 0.5744, 0.3185, 0.7087], ["N", 0.1989, 0.8538, 0.7554], ["O", 0.1851, 0.3267, 0.9599], ["Zr", 0.0298, 0.6872, 0.7334], ["O", 0.2941, 0.0702, 0.9139], ["N", 0.6682, 0.3372, 0.9556], ["Zr", 0.3224, 0.5049, 0.9342], ["Zr", 0.6066, 0.0491, 0.8643], ["O", 0.7004, 0.6135, 0.8708], ["O", 0.8999, 0.5399, 0.8985], ["Zr", 0.1715, 0.9843, 0.6711], ["N", 0.908, 0.277, 0.7168], ["N", 0.7196, 0.9437, 0.8509], ["O", 0.4863, 0.4804, 0.654], ["O", 0.1368, 0.1543, 0.8669], ["Zr", 0.4735, 0.351, 0.7482], ["Zr", 0.1934, 0.3599, 0.871], ["La", 0.365, 0.8039, 0.6736], ["Zr", 0.3426, 0.4947, 0.8097], ["N", 0.7298, 0.903, 0.775], ["N", 0.8461, 0.5374, 0.7038], ["O", 0.8776, 0.7, 0.9604], ["O", 0.8215, 0.6643, 0.6514], ["O", 0.8743, 0.1777, 0.6535], ["N", 0.169, 0.8145, 0.6493], ["O", 0.4035, 0.351, 0.7944], ["Zr", 0.5091, 0.1794, 0.9339], ["O", 0.4785, 0.8402, 0.8831], ["O", 0.9552, 0.2199, 0.7749], ["O", 0.4038, 0.425, 0.8525], ["N", 0.2449, 0.0466, 0.813], ["O", 0.1347, 0.6556, 0.7004], ["O", 0.4505, 0.4549, 0.7114], ["Zr", 0.9194, 0.0226, 0.8739], ["O", 0.0023, 0.4973, 0.9582], ["O", 0.4906, 0.9495, 0.7818], ["O", 0.8854, 0.6984, 0.766], ["O", 0.8346, 0.9566, 0.7221], ["La", 0.2426, 0.0241, 0.8652], ["N", 0.204, 0.4406, 0.7069], ["Zr", 0.5619, 0.3928, 0.8601], ["O", 0.4854, 0.5068, 0.9599], ["La", 0.8116, 0.8915, 0.6745], ["O", 0.7077, 0.8265, 0.9611], ["O", 0.7525, 0.8686, 0.9025], ["O", 0.018, 0.9911, 0.6475], ["La", 0.5082, 0.1603, 0.803], ["O", 0.5141, 0.018, 0.6493], ["Zr", 0.611, 0.9034, 0.8077], ["Zr", 0.0741, 0.3973, 0.7479], ["O", 0.9955, 0.0795, 0.9162], ["O", 0.6424, 0.114, 0.7373], ["O", 0.1562, 0.4687, 0.9058], ["Zr", 0.8882, 0.8835, 0.9379], ["O", 0.6607, 0.352, 0.6518], ["N", 0.275, 0.5294, 0.769], ["O", 0.7098, 0.1335, 0.8194], ["O", 0.506, 0.1828, 0.8556], ["La", 0.6734, 0.5378, 0.9307], ["Zr", 0.2004, 0.1666, 0.9351], ["Zr", 0.8003, 0.0797, 0.747], ["O", 0.3369, 0.6764, 0.957], ["La", 0.5614, 0.8809, 0.934], ["O", 0.6642, 0.3767, 0.7666], ["Zr", 0.1076, 0.8521, 0.796], ["Zr", 0.2881, 0.7413, 0.8492], ["N", 0.3452, 0.1782, 0.6529], ["Zr", 0.1826, 0.0304, 0.7352], ["O", 0.1489, 0.7645, 0.8744], ["O", 0.0546, 0.0041, 0.9642], ["O", 0.9573, 0.7962, 0.9087], ["O", 0.4402, 0.7882, 0.722]]}, "structure_after_r2scan": {"lattice_angstrom": [[9.567, 5.524, 0.0], [-9.567, 5.524, 0.0], [0.0, 0.0, 45.958]], "sites_fractional": [["Ga", 0.9963, 0.4936, 0.609], ["Ga", 0.1651, 0.8313, 0.6095], ["Ga", 0.9994, 0.9975, 0.6085], ["Ga", 0.1621, 0.3291, 0.6101], ["Ga", 0.3312, 0.6635, 0.6009], ["Ga", 0.3346, 0.1689, 0.6122], ["Ga", 0.4984, 0.4958, 0.6137], ["Ga", 0.6533, 0.8273, 0.6116], ["Ga", 0.5004, 0.0048, 0.6098], ["Ga", 0.6659, 0.3354, 0.6124], ["Ga", 0.8279, 0.6662, 0.6104], ["Ga", 0.8351, 0.1645, 0.6142], ["N", 0.1625, 0.6612, 0.5951], ["N", 0.3319, 0.0011, 0.5961], ["N", 0.167, 0.1668, 0.5963], ["N", 0.333, 0.4963, 0.5969], ["N", 0.4948, 0.8352, 0.5951], ["N", 0.4998, 0.334, 0.5968], ["N", 0.6597, 0.6633, 0.5973], ["N", 0.8269, 0.995, 0.5979], ["N", 0.6716, 0.1701, 0.5978], ["N", 0.8322, 0.5004, 0.5969], ["N", 0.9964, 0.8285, 0.5954], ["N", 0.9974, 0.3289, 0.5962], ["Ga", 0.164, 0.6663, 0.5526], ["Ga", 0.3335, 0.0011, 0.5542], ["Ga", 0.1676, 0.1665, 0.5541], ["Ga", 0.334, 0.4966, 0.5535], ["Ga", 0.502, 0.8363, 0.5527], ["Ga", 0.5001, 0.3332, 0.5548], ["Ga", 0.6655, 0.6659, 0.5548], ["Ga", 0.8323, 0.0001, 0.555], ["Ga", 0.6688, 0.1685, 0.5551], ["Ga", 0.8321, 0.4998, 0.5544], ["Ga", 0.999, 0.8323, 0.5537], ["Ga", 0.999, 0.3317, 0.5541], ["N", 0.0, 0.5, 0.5401], ["N", 0.1667, 0.8333, 0.5401], ["N", 0.0, 0.0, 0.5401], ["N", 0.1667, 0.3333, 0.5401], ["N", 0.3333, 0.6667, 0.5401], ["N", 0.3333, 0.1667, 0.5401], ["N", 0.5, 0.5, 0.5401], ["N", 0.6667, 0.8333, 0.5401], ["N", 0.5, 0.0, 0.5401], ["N", 0.6667, 0.3333, 0.5401], ["N", 0.8333, 0.6667, 0.5401], ["N", 0.8333, 0.1667, 0.5401], ["Ga", 0.0, 0.5, 0.4975], ["Ga", 0.1667, 0.8333, 0.4975], ["Ga", 0.0, 0.0, 0.4975], ["Ga", 0.1667, 0.3333, 0.4975], ["Ga", 0.3333, 0.6667, 0.4975], ["Ga", 0.3333, 0.1667, 0.4975], ["Ga", 0.5, 0.5, 0.4975], ["Ga", 0.6667, 0.8333, 0.4975], ["Ga", 0.5, 0.0, 0.4975], ["Ga", 0.6667, 0.3333, 0.4975], ["Ga", 0.8333, 0.6667, 0.4975], ["Ga", 0.8333, 0.1667, 0.4975], ["N", 0.1667, 0.6667, 0.4836], ["N", 0.3333, 1.0, 0.4836], ["N", 0.1667, 0.1667, 0.4836], ["N", 0.3333, 0.5, 0.4836], ["N", 0.5, 0.8333, 0.4836], ["N", 0.5, 0.3333, 0.4836], ["N", 0.6667, 0.6667, 0.4836], ["N", 0.8333, 1.0, 0.4836], ["N", 0.6667, 0.1667, 0.4836], ["N", 0.8333, 0.5, 0.4836], ["N", 0.0, 0.8333, 0.4836], ["N", 1.0, 0.3333, 0.4836], ["Ga", 0.1667, 0.6667, 0.441], ["Ga", 0.3333, 1.0, 0.441], ["Ga", 0.1667, 0.1667, 0.441], ["Ga", 0.3333, 0.5, 0.441], ["Ga", 0.5, 0.8333, 0.441], ["Ga", 0.5, 0.3333, 0.441], ["Ga", 0.6667, 0.6667, 0.441], ["Ga", 0.8333, 1.0, 0.441], ["Ga", 0.6667, 0.1667, 0.441], ["Ga", 0.8333, 0.5, 0.441], ["Ga", 0.0, 0.8333, 0.441], ["Ga", 1.0, 0.3333, 0.441], ["N", 0.0, 0.5, 0.427], ["N", 0.1667, 0.8333, 0.427], ["N", 0.0, 0.0, 0.427], ["N", 0.1667, 0.3333, 0.427], ["N", 0.3333, 0.6667, 0.427], ["N", 0.3333, 0.1667, 0.427], ["N", 0.5, 0.5, 0.427], ["N", 0.6667, 0.8333, 0.427], ["N", 0.5, 0.0, 0.427], ["N", 0.6667, 0.3333, 0.427], ["N", 0.8333, 0.6667, 0.427], ["N", 0.8333, 0.1667, 0.427], ["Ga", 0.0, 0.5, 0.3845], ["Ga", 0.1667, 0.8333, 0.3845], ["Ga", 0.0, 0.0, 0.3845], ["Ga", 0.1667, 0.3333, 0.3845], ["Ga", 0.3333, 0.6667, 0.3845], ["Ga", 0.3333, 0.1667, 0.3845], ["Ga", 0.5, 0.5, 0.3845], ["Ga", 0.6667, 0.8333, 0.3845], ["Ga", 0.5, 0.0, 0.3845], ["Ga", 0.6667, 0.3333, 0.3845], ["Ga", 0.8333, 0.6667, 0.3845], ["Ga", 0.8333, 0.1667, 0.3845], ["N", 0.1667, 0.6667, 0.3705], ["N", 0.3333, 1.0, 0.3705], ["N", 0.1667, 0.1667, 0.3705], ["N", 0.3333, 0.5, 0.3705], ["N", 0.5, 0.8333, 0.3705], ["N", 0.5, 0.3333, 0.3705], ["N", 0.6667, 0.6667, 0.3705], ["N", 0.8333, 1.0, 0.3705], ["N", 0.6667, 0.1667, 0.3705], ["N", 0.8333, 0.5, 0.3705], ["N", 0.0, 0.8333, 0.3705], ["N", 1.0, 0.3333, 0.3705], ["H", 0.3333, 1.0, 0.3483], ["H", 0.1667, 0.1667, 0.3483], ["H", 0.3333, 0.5, 0.3483], ["H", 0.5, 0.8333, 0.3483], ["H", 0.6667, 0.6667, 0.3483], ["H", 0.6667, 0.1667, 0.3483], ["H", 0.8333, 0.5, 0.3483], ["H", 0.0, 0.8333, 0.3483], ["H", 1.0, 0.3333, 0.3483], ["Ga", 0.9966, 0.4957, 0.9984], ["Ga", 0.1677, 0.8364, 0.0084], ["Ga", 0.0091, 0.0052, 0.0031], ["Ga", 0.1675, 0.334, 0.0001], ["Ga", 0.3358, 0.6702, 0.9979], ["Ga", 0.3391, 0.1749, 0.0018], ["Ga", 0.4976, 0.4994, 0.9996], ["Ga", 0.6761, 0.8323, 0.001], ["Ga", 0.5017, 0.0058, 0.9993], ["Ga", 0.6686, 0.3353, 0.9964], ["Ga", 0.8376, 0.6669, 0.0003], ["Ga", 0.8301, 0.1622, 0.9979], ["N", 0.1675, 0.6669, 0.0129], ["N", 0.3352, 0.0036, 0.0148], ["N", 0.1724, 0.1725, 0.0156], ["N", 0.3324, 0.5043, 0.0138], ["N", 0.5051, 0.8365, 0.012], ["N", 0.506, 0.3388, 0.0145], ["N", 0.6685, 0.6636, 0.0143], ["N", 0.839, 0.0017, 0.0144], ["N", 0.6674, 0.1686, 0.0135], ["N", 0.8353, 0.4999, 0.0136], ["N", 0.0007, 0.834, 0.0161], ["N", 0.9986, 0.3311, 0.013], ["Ga", 0.1664, 0.6638, 0.0567], ["Ga", 0.3359, 0.0027, 0.0575], ["Ga", 0.1679, 0.1684, 0.0572], ["Ga", 0.3334, 0.5003, 0.056], ["Ga", 0.5007, 0.8339, 0.0555], ["Ga", 0.5026, 0.3353, 0.0562], ["Ga", 0.6665, 0.6655, 0.0564], ["Ga", 0.8336, 0.0012, 0.0565], ["Ga", 0.6676, 0.1682, 0.0556], ["Ga", 0.8327, 0.4989, 0.0557], ["Ga", 0.9978, 0.8328, 0.0582], ["Ga", 0.9993, 0.3323, 0.0556], ["N", 0.0, 0.5, 0.0704], ["N", 0.1667, 0.8333, 0.0704], ["N", 0.0, 0.0, 0.0704], ["N", 0.1667, 0.3333, 0.0704], ["N", 0.3333, 0.6667, 0.0704], ["N", 0.3333, 0.1667, 0.0704], ["N", 0.5, 0.5, 0.0704], ["N", 0.6667, 0.8333, 0.0704], ["N", 0.5, 0.0, 0.0704], ["N", 0.6667, 0.3333, 0.0704], ["N", 0.8333, 0.6667, 0.0704], ["N", 0.8333, 0.1667, 0.0704], ["Ga", 0.0, 0.5, 0.113], ["Ga", 0.1667, 0.8333, 0.113], ["Ga", 0.0, 0.0, 0.113], ["Ga", 0.1667, 0.3333, 0.113], ["Ga", 0.3333, 0.6667, 0.113], ["Ga", 0.3333, 0.1667, 0.113], ["Ga", 0.5, 0.5, 0.113], ["Ga", 0.6667, 0.8333, 0.113], ["Ga", 0.5, 0.0, 0.113], ["Ga", 0.6667, 0.3333, 0.113], ["Ga", 0.8333, 0.6667, 0.113], ["Ga", 0.8333, 0.1667, 0.113], ["N", 0.1667, 0.6667, 0.127], ["N", 0.3333, 1.0, 0.127], ["N", 0.1667, 0.1667, 0.127], ["N", 0.3333, 0.5, 0.127], ["N", 0.5, 0.8333, 0.127], ["N", 0.5, 0.3333, 0.127], ["N", 0.6667, 0.6667, 0.127], ["N", 0.8333, 1.0, 0.127], ["N", 0.6667, 0.1667, 0.127], ["N", 0.8333, 0.5, 0.127], ["N", 0.0, 0.8333, 0.127], ["N", 1.0, 0.3333, 0.127], ["Ga", 0.1667, 0.6667, 0.1695], ["Ga", 0.3333, 1.0, 0.1695], ["Ga", 0.1667, 0.1667, 0.1695], ["Ga", 0.3333, 0.5, 0.1695], ["Ga", 0.5, 0.8333, 0.1695], ["Ga", 0.5, 0.3333, 0.1695], ["Ga", 0.6667, 0.6667, 0.1695], ["Ga", 0.8333, 1.0, 0.1695], ["Ga", 0.6667, 0.1667, 0.1695], ["Ga", 0.8333, 0.5, 0.1695], ["Ga", 0.0, 0.8333, 0.1695], ["Ga", 1.0, 0.3333, 0.1695], ["N", 0.0, 0.5, 0.1835], ["N", 0.1667, 0.8333, 0.1835], ["N", 0.0, 0.0, 0.1835], ["N", 0.1667, 0.3333, 0.1835], ["N", 0.3333, 0.6667, 0.1835], ["N", 0.3333, 0.1667, 0.1835], ["N", 0.5, 0.5, 0.1835], ["N", 0.6667, 0.8333, 0.1835], ["N", 0.5, 0.0, 0.1835], ["N", 0.6667, 0.3333, 0.1835], ["N", 0.8333, 0.6667, 0.1835], ["N", 0.8333, 0.1667, 0.1835], ["Ga", 0.0, 0.5, 0.226], ["Ga", 0.1667, 0.8333, 0.226], ["Ga", 0.0, 0.0, 0.226], ["Ga", 0.1667, 0.3333, 0.226], ["Ga", 0.3333, 0.6667, 0.226], ["Ga", 0.3333, 0.1667, 0.226], ["Ga", 0.5, 0.5, 0.226], ["Ga", 0.6667, 0.8333, 0.226], ["Ga", 0.5, 0.0, 0.226], ["Ga", 0.6667, 0.3333, 0.226], ["Ga", 0.8333, 0.6667, 0.226], ["Ga", 0.8333, 0.1667, 0.226], ["N", 0.1667, 0.6667, 0.24], ["N", 0.3333, 1.0, 0.24], ["N", 0.1667, 0.1667, 0.24], ["N", 0.3333, 0.5, 0.24], ["N", 0.5, 0.8333, 0.24], ["N", 0.5, 0.3333, 0.24], ["N", 0.6667, 0.6667, 0.24], ["N", 0.8333, 1.0, 0.24], ["N", 0.6667, 0.1667, 0.24], ["N", 0.8333, 0.5, 0.24], ["N", 0.0, 0.8333, 0.24], ["N", 1.0, 0.3333, 0.24], ["H", 0.3333, 1.0, 0.2622], ["H", 0.1667, 0.1667, 0.2622], ["H", 0.3333, 0.5, 0.2622], ["H", 0.5, 0.8333, 0.2622], ["H", 0.6667, 0.6667, 0.2622], ["H", 0.6667, 0.1667, 0.2622], ["H", 0.8333, 0.5, 0.2622], ["H", 0.0, 0.8333, 0.2622], ["H", 1.0, 0.3333, 0.2622], ["O", 0.8086, 0.1372, 0.9588], ["Zr", 0.2944, 0.3293, 0.6799], ["Zr", 0.8262, 0.5055, 0.7951], ["Zr", 0.5885, 0.7345, 0.8709], ["Zr", 0.9806, 0.646, 0.671], ["O", 0.2368, 0.2352, 0.7509], ["O", 0.282, 0.3344, 0.908], ["O", 0.0446, 0.984, 0.7707], ["O", 0.9263, 0.4245, 0.8178], ["O", 0.1909, 0.7406, 0.8121], ["O", 0.1654, 0.3433, 0.6502], ["Zr", 0.7589, 0.3463, 0.7294], ["O", 0.4831, 0.7015, 0.828], ["O", 0.9252, 0.6769, 0.8226], ["Zr", 0.4085, 0.9448, 0.7416], ["La", 0.0826, 0.6713, 0.9258], ["Zr", 0.9219, 0.2538, 0.8213], ["N", 0.0273, 0.8405, 0.7041], ["O", 0.5508, 0.5806, 0.7577], ["Zr", 0.1798, 0.1716, 0.7937], ["O", 0.1761, 0.1386, 0.699], ["O", 0.9619, 0.8826, 0.8571], ["O", 0.4876, 0.6322, 0.9089], ["O", 0.3533, 0.191, 0.9624], ["N", 0.9426, 0.4806, 0.7572], ["Zr", 0.644, 0.5005, 0.6845], ["O", 0.9962, 0.4874, 0.6496], ["O", 0.9412, 0.2295, 0.8667], ["O", 0.5506, 0.3393, 0.9031], ["O", 0.6669, 0.4138, 0.8252], ["N", 0.1374, 0.3024, 0.8196], ["Zr", 0.7439, 0.7529, 0.7488], ["O", 0.6892, 0.6826, 0.7062], ["Zr", 0.0077, 0.3463, 0.6784], ["O", 0.6278, 0.1138, 0.9069], ["N", 0.3456, 0.985, 0.6995], ["O", 0.3876, 0.1248, 0.7539], ["O", 0.2332, 0.5345, 0.8468], ["O", 0.6056, 0.8084, 0.65], ["O", 0.4308, 0.9359, 0.838], ["Zr", 0.9101, 0.6823, 0.8674], ["O", 0.4742, 0.0051, 0.9596], ["Zr", 0.4974, 0.1612, 0.6746], ["La", 0.875, 0.3046, 0.9253], ["Zr", 0.3772, 0.5778, 0.7327], ["N", 0.5646, 0.3108, 0.7089], ["N", 0.1882, 0.8472, 0.7551], ["O", 0.1813, 0.3259, 0.9602], ["Zr", 0.0222, 0.6779, 0.7336], ["O", 0.2888, 0.0705, 0.9141], ["N", 0.6624, 0.3348, 0.9556], ["Zr", 0.3173, 0.5047, 0.9341], ["Zr", 0.593, 0.0432, 0.8647], ["O", 0.6912, 0.6074, 0.8719], ["O", 0.8879, 0.5274, 0.8987], ["Zr", 0.1659, 0.976, 0.6715], ["N", 0.8993, 0.2691, 0.7173], ["N", 0.7113, 0.9389, 0.8513], ["O", 0.4796, 0.4759, 0.6539], ["O", 0.127, 0.1477, 0.8672], ["Zr", 0.4629, 0.3441, 0.7484], ["Zr", 0.1804, 0.3543, 0.8707], ["La", 0.3566, 0.7953, 0.6741], ["Zr", 0.3295, 0.4859, 0.81], ["N", 0.7135, 0.8911, 0.7752], ["N", 0.836, 0.5266, 0.7036], ["O", 0.8708, 0.6963, 0.961], ["O", 0.8128, 0.6575, 0.6513], ["O", 0.8733, 0.1766, 0.6536], ["N", 0.1629, 0.8074, 0.6496], ["O", 0.3898, 0.3391, 0.7955], ["Zr", 0.5012, 0.1768, 0.9338], ["O", 0.4765, 0.8404, 0.8839], ["O", 0.9418, 0.2077, 0.7757], ["O", 0.3946, 0.4253, 0.8531], ["N", 0.231, 0.0357, 0.8133], ["O", 0.1228, 0.641, 0.7004], ["O", 0.4411, 0.447, 0.7113], ["Zr", 0.9104, 0.0171, 0.8742], ["O", 0.997, 0.4919, 0.9585], ["O", 0.4819, 0.9474, 0.7824], ["O", 0.8762, 0.689, 0.7663], ["O", 0.8267, 0.9464, 0.7234], ["La", 0.2307, 0.014, 0.8653], ["N", 0.1947, 0.4303, 0.7075], ["Zr", 0.5495, 0.3877, 0.8605], ["O", 0.482, 0.5077, 0.9601], ["La", 0.8084, 0.8846, 0.6756], ["O", 0.7076, 0.8283, 0.9614], ["O", 0.7486, 0.8612, 0.9029], ["O", 0.0128, 0.9837, 0.6476], ["La", 0.4953, 0.1548, 0.8037], ["O", 0.5071, 0.0112, 0.6496], ["Zr", 0.6004, 0.8986, 0.8081], ["Zr", 0.0624, 0.3855, 0.749], ["O", 0.9891, 0.0736, 0.9166], ["O", 0.6319, 0.104, 0.7364], ["O", 0.1513, 0.4762, 0.9066], ["Zr", 0.8862, 0.8777, 0.9379], ["O", 0.6538, 0.343, 0.6521], ["N", 0.2634, 0.5177, 0.7692], ["O", 0.6975, 0.1261, 0.8203], ["O", 0.4935, 0.1779, 0.8564], ["La", 0.6705, 0.5365, 0.9302], ["Zr", 0.1938, 0.1651, 0.9348], ["Zr", 0.788, 0.0685, 0.7472], ["O", 0.3308, 0.6767, 0.9571], ["La", 0.5617, 0.882, 0.934], ["O", 0.6526, 0.3664, 0.7671], ["Zr", 0.0951, 0.8425, 0.7957], ["Zr", 0.2775, 0.7323, 0.847], ["N", 0.3386, 0.1729, 0.6535], ["Zr", 0.1733, 0.0244, 0.7356], ["O", 0.1393, 0.7546, 0.8733], ["O", 0.0515, 0.0021, 0.9643], ["O", 0.9563, 0.7881, 0.9093], ["O", 0.4262, 0.7791, 0.7225]]}, "definitions": "The barrier for holes is the channel's valence edge less the insulator's, and that for electrons is the insulator's conduction edge less the channel's. By our own rule, the glass's valence edge passes over one filled level for every 20 anions, which in oxides usually puts it 0.2 to 0.7 eV under the highest, and with nitrogen can put it further. Its conduction edge passes over up to as many empty levels that are spread over fewer than ten atoms.", "run_times": ["r²SCAN and HSE06 on the channel's crystal (4 atoms): 11 s on 16 vCPUs (Intel Xeon).", "melt, quench and vibrations of the glass with PET-MAD, 6 runs (98 atoms): 1,584 to 4,867 s each on 4 vCPUs (AMD EPYC).", "r²SCAN relaxation of the glass in the DFT code, 6 runs (98 atoms): 214 to 566 s each on 16 vCPUs (Intel Xeon).", "levels of the glass in the DFT code, once with HSE06 and twice with dielectric-dependent PBE0, 6 runs (98 atoms): 334 to 629 s each on 16 vCPUs (Intel Xeon).", "melt and quench of the insulator on the channel with PET-MAD, 10 runs (285 atoms): 766 to 1,573 s each on 16 vCPUs (AMD EPYC, Intel Xeon).", "r²SCAN relaxation of the stack in the DFT code, 10 runs (375 atoms): 398 to 1,068 s each on 16 vCPUs (Intel Xeon)."]}